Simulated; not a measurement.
{"formula": "Mg2Pd8Sb", "space_group": "C2/m", "property": "Mössbauer parameters", "of": {"nucleus": "121Sb"}, "method": {"name": "r²SCAN", "program": "dft", "known_error": "In our tests its isomer shifts missed 16 measured ones by 0.5 mm/s on average, and its quadrupole couplings missed 83 measured ones of various elements, three of them Sb's, by 10% in the median."}, "notes": ["The parameters are for atoms at rest. Velocities are for the γ ray of 37.13 keV. The coupling is eQVzz, for the ground level's tabulated quadrupole moment Q of −543 mb (Stone, IAEA, INDC(NDS)-0833, 2021).", "The isomer shift is against InSb, from the density at the nucleus by a straight line that is fitted to the measured shifts of 16 sites. In our tests that line put InSb itself at +0.47 mm/s, and not at zero. How well it ranks similar crystals hasn't been tested.", "Spin–orbit coupling is left out, which can move the gradients at and beside Sb. In our tests it moved some heavy elements' by next to nothing, and Bi's in Bi₂Se₃ by over half."], "values": {"sites": {"Sb": {"isomer_shift_mm_per_s": 1.43, "quadrupole_coupling_mm_per_s": 3.9, "Vzz_1e21_V_per_m2": -8.9, "asymmetry": 0.3, "Vzz_axis": "at 29° to its shortest bond (to Pd)"}}}, "structure": {"cell": {"a": 14.161, "b": 4.13, "c": 6.075, "beta": 104.04}, "sites": [["Mg", "4i", 0.281, 0, 0.3459], ["Pd", "4i", 0.0942, 0, 0.4554], ["Pd", "4i", 0.1764, 0, 0.9158], ["Pd", "4i", 0.3492, 0, 0.7963], ["Pd", "4i", 0.4603, 0, 0.2656], ["Sb", "2a", 0, 0, 0]], "relaxed_in": "r²SCAN", "starting_structure": "a calculated one from the Alexandria database"}, "ground_state": {"method": "r²SCAN", "program": "dft", "energy_above_hull_meV_per_atom": 25, "magnetic_order": "none"}, "notes_on_the_results": {"notes": ["By Löwdin's projections, Sb's valence shell holds 1.56 s and 3.24 p electrons, of which the p orbital along the axis of Vzz holds 1.11 electrons, and the two across it 1.06 each on average. These counts move charge from anions to cations, so they compare only between sites with like neighbours, and to about 0.03 electron. In our tests an imbalance of under 0.2 electron followed the gradient poorly. In a few test crystals an s electron was worth about −19 mm/s of shift, and a p electron +1."]}, "run_times": {"this_property": ["r²SCAN single point with electric field gradients, 2 runs (11 atoms): 17 s (540 k-points) and 29 s (1,280 k-points) on 16 vCPUs (AMD EPYC).", "r²SCAN single point (11 atoms, 576 k-points): 23 s on 16 vCPUs (AMD EPYC).", "Together these used 18 vCPU-minutes."]}}